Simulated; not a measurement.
{"film": "amorphous In–Mg oxide (In:Mg = 5:1)", "defect": "an oxygen vacancy", "series": "Oxygen vacancies in amorphous In–Mg oxide (In:Mg = 5:1), from site to site", "method": "Plane-wave PAW DFT in our DFT code, at the one k-point (¼, ¼, ¼) and at the film's own fixed lattice. r²SCAN found the structures, with the middle of a smooth cutoff at 330 eV in the searches and then at 540 eV. HSE06, DD-PBE0 and HISS are single points at those structures, at 510 eV. DD-PBE0 has 1/ε∞ = 0.254 of exact exchange, by the film's calculated ε∞, and HISS is a double range-separated hybrid. An even number of electrons was relaxed without spin, and then tested for a lower magnetic state in r²SCAN, but in the hybrids only at saddles with a narrow gap. \"HSE06, relaxed\" is no single point, but has each structure converged again in HSE06. At each charge DFT relaxed starting structures about the site, and for a full shell that stayed there a learned potential proposed more. The lowest form at the site was taken, which needn't be the lowest in the cell. Where hops were searched, it then settled, step by step, into any lower minimum that it reaches with its electrons kept, either over less than 0.2 eV or, if that minimum is no hop away, by a way no higher than its lowest hop. Values are for the settled form unless they say otherwise. A vacancy lies at that O site of the perfect film which is left over when all O are matched to those by the least movement, so it can move while trapped electrons stay on some of the same metals. An ionised one often settles at another site, and its main level then includes that move. Annealing, which wasn't done, would let an ionised one find lower sites and the glass close up further about it, and so raise its levels. Where no other start held two electrons, some moved metals or an O by 1 to 3 Å to make room for them, and how fast such a form arises is unknown. A formation energy has the Fermi level at the conduction edge, counts O from ½O₂ and H from ½H₂ at rest, and has Kumagai and Oba's correction for a charge's images. A level (q/q′) is the Fermi level at which those charges tie. Levels are counted from the same method's conduction edge in the perfect cell, with its atoms at rest, so a negative one is in the gap and a positive one in the band. That edge is at Γ, from a 2×2×2 mesh. Electrons that spread over more than a quarter of the atoms are the band's, and give no value. Atoms' shares and charges, lengths and harmonic wavenumbers are r²SCAN's. A free energy adds the ideal gas and three modes for each atom that comes or goes, and no other change in the film's vibrations or edges. To see whether the glass itself had relaxed, each full shell's form was undone, with any missing O put back in the best of up to 25 holes. A form one hop away wasn't, and may include such a gain. It's the end of one of the lowest few hops, and others may end lower. A metal counts as bonded to O and to H within 2.65 and 2.45 Å for In and 2.65 and 2.45 Å for Mg. A bond to O is broken or made if it passes that by 0.15 Å on both sides. Coordinates are in Å from the O, the vacant site, the H or the middle of two H.", "film's_making": "The film is modelled by 6 cubic and periodic cells of 145 atoms, with no surface and no hydrogen of their own. They're fully oxidised (In at +3, Mg at +2), so no cation dopes them, and they have no carriers. A learned potential cooled each from a melt, at 30 K/ps from 1,900 to 700 K, at no pressure. Its cations began mixed at random, and cells so small can't show whether they would separate. 2 more of this film's cells were dropped for beginning to crystallise. r²SCAN relaxed the cells to zero pressure, though a cube keeps a shear stress, mostly of 1 to 2 GPa, and aged them: it put a vacancy (neutral, and +2) or a proton at each O, or a hydride beside each metal atom, relaxed, undid that and relaxed again, and kept forms that were over 0.04 eV lower with no O–O or metal–metal bond. A wider search can still find lower ones. A sputtered or ALD film isn't made so, and its structure may differ.", "known_errors": "A random sample of defects was repeated, across some tens of amorphous oxides of In or Sn with various other cations. At the same structures, 34 r²SCAN levels differed in VASP by 0.03 eV, and 70 formation energies by 0.05 (root mean squares; 2 and 4% of the gap). From each method's conduction edge, 136 levels lay on average 0.53 eV higher in r²SCAN than in the RPA with G₀W₀'s edge, and 0.38 higher in HSE06 (20 and 14% of G₀W₀'s gap). DD-PBE0's and HISS's differed from the RPA's by 2 and 4% of it (root mean squares), though their gaps are 19 and 23% wider. None of those was a one-electron level, or that of a hydroxyl's own search. The following tests are of the same methods in amorphous In–Ga–Zn oxides, and not in this film. At 34 sites r²SCAN's search was repeated with twice the effort and another seed. Of their 60 forms, 49 kept their energy within 0.05 eV. Seven came out lower, by up to 0.4 eV (about 30% of r²SCAN's gap), and four higher, by up to 0.75. Forms in five compositions were relaxed again in cells eight times as large, in r²SCAN at the lower cutoff and with no new search. Some bare vacancies then gave their electrons to the band, and fell by 0.4 to 1.5 eV (30% of r²SCAN's gap or more), so the small cell can hold forms that a film wouldn't. They were all three neutral ones whose filled level lay within 0.3 eV of the conduction edge, three of 13 from there to 0.7, and seven of nine at +1 within 0.6, but none of 13 deeper forms. With electrons kept at the defect, 39 levels moved by 0.05 eV (root mean square; 4% of that gap), and 81 formation energies by 0.06, but 20 others, in which more than five atoms move over 0.5 Å, by 0.18 (15%). Where the ionised vacancy barely stays at its site, how far it settles depends on the search. ", "lab_check": "Nothing that this method gives for defects in this film has been checked against measurements. Against six measured amorphous oxides with Sn or Mg, HSE06's gaps were on average 31% too narrow, and HISS's and DD-PBE0's 12 and 15% off (root mean squares). What follows is of the same method in oxides of In, Ga and Zn alone. We found no measured thermodynamic level or formation energy of this defect in an amorphous film, so those and their trends with composition are unchecked. In crystalline ZnO, each method makes the vacancy deep, with no stable +1 charge, as is observed. Its filled level's depth there was 32% (1.0 eV) less than its absorption peak's energy in HSE06, which misses our bar of 0.8 eV, and 9 to 11% less in DD-PBE0 and HISS. With no bar set, 53 neutral vacancies' filled levels in amorphous InGaZnO₄ were compared with the mean optical depths of states in two sorts of transistor, which were put down to vacancies only by comparison with DFT. On average HSE06's were 17 and 31% too shallow, DD-PBE0's 36 and 13% too deep, and HISS's within 15%. HSE06's gap of amorphous InGaZnO₄ is 21% under measured ones, and DD-PBE0's and HISS's are 8 to 9% over.", "cell": {"atoms": "In50 Mg10 O85", "side_Å": 12.32, "film's_density_g/cm³": 6.47}, "site": "cell 3, site 144 (In2Mg), an O that was chosen at random, apart from its cell's others", "that_O_in_the_perfect_film": {"its_metals_(and_how_many_O_each_has)": "Mg at 1.96 Å (5 O), In at 2.10 Å (6 O), In at 2.13 Å (6 O)", "Bader_charge_e": -1.39, "electron's_potential_energy_over_the_mean_at_O_eV": 0.85, "atoms_within_3.5_Å_xyz": "O 0.00 0.00 0.00; Mg -0.77 1.80 0.11; In -0.63 -1.84 -0.81; In 0.06 -0.50 2.07; O 0.05 1.64 2.14; O -1.10 -2.31 1.21; O -2.72 -0.52 -1.01; O 1.45 -2.47 -0.76; In 2.04 1.89 -1.14; O 2.21 -1.32 1.79; O -1.58 2.07 -1.79; In 2.99 -1.14 -0.11; O 0.53 3.11 -0.57; O 3.10 0.88 0.31; O -0.26 -1.59 -2.86; In -2.98 -0.95 1.05; O -2.04 -0.22 2.68; O 1.98 0.51 -2.71"}, "cell's_gap_eV": {"r²SCAN": 1.24, "HSE06": 2.15, "DD-PBE0": 2.88, "HISS": 3.07, "HSE06, relaxed": 2.15}, "calculated_static_permittivity_in_the_correction": 14.6, "charges": [{"charge": "+2", "starting_structures": "28, of which 1 went to another place or bonding", "film's_change": {"furthest_move": "O by 1.44 Å", "move_over_0.5_Å": "10 O and 3 In", "bonds_broken": "6 In–O and 2 Mg–O", "bonds_made": "6 In–O and 1 Mg–O"}, "atoms_within_3.5_Å_xyz": "Mg -1.00 1.60 0.06; O -0.17 0.89 1.80; O -1.88 -0.20 -0.71; In -0.66 -2.02 -0.76; O 1.23 -2.37 0.16; In -0.44 -1.06 2.63; O -1.42 -2.25 1.17; O 0.61 2.85 0.04; O 2.86 0.72 0.60; In 2.18 1.87 -1.02; O -1.54 2.26 -1.74; O 1.78 0.66 -2.63; O -0.16 -1.87 -2.73; In -3.08 -0.88 0.99; In 3.15 -1.34 0.02", "formation_energy_eV": {"r²SCAN": 1.41, "HSE06": 1.41, "DD-PBE0": 2.06, "HISS": 2.45}, "of_which_the_images'_correction_in_r²SCAN_eV": 0.36}, {"charge": "+1", "starting_structures": "4, of which 4 gave electrons to the conduction band", "no_form": "r²SCAN found none here, and the hybrids weren't tried."}, {"charge": "0", "starting_structures": "67, of which 45 gave electrons to the conduction band and 6 went to another place or bonding", "trapped_electrons": {"of_the_highest_filled_level": "In with 3 O has 27% (and gains 0.94 e), Mg with 4 O has 5% (and gains 0.03 e)", "closest_of_those_metals": "In–Mg at 3.00 Å, against 3.75 in the perfect film"}, "film's_change": {"furthest_move": "O by 1.54 Å", "move_over_0.5_Å": "14 O and 4 In", "bonds_broken": "9 In–O and 2 Mg–O", "bonds_made": "8 In–O and 1 Mg–O"}, "atoms_within_3.5_Å_xyz": "In 0.13 -0.83 -0.76; Mg -0.90 1.84 0.13; O -1.24 -1.62 0.69; O -0.15 1.05 1.88; O 1.35 -2.37 0.23; In -0.45 -1.00 2.57; In 2.05 1.75 -0.97; O 0.68 3.00 0.10; O 2.97 0.68 0.61; O -0.09 -1.96 -2.48; O -1.50 2.25 -1.73; O -3.07 -0.21 -1.08; O 1.84 0.58 -2.69; In -3.14 -0.72 0.93", "trapped_electrons'_Kohn–Sham_level_eV": {"r²SCAN": -0.23, "HSE06": -0.63, "DD-PBE0": -1.28, "HISS": -1.01, "HSE06, relaxed": -0.72}, "formation_energy_eV": {"r²SCAN": 3.29, "HSE06": 3.0, "DD-PBE0": 3.03, "HISS": 3.46, "HSE06, relaxed": 3.04}}], "level_(+2/0)_from_the_conduction_edge_eV": {"r²SCAN": 0.94, "HSE06": 0.8, "DD-PBE0": 0.49, "HISS": 0.5}, "stable_charge_at_the_conduction_edge,_before_any_hop": {"r²SCAN": "+2", "HSE06": "+2", "DD-PBE0": "+2", "HISS": "+2"}, "those_methods_agree_on_it": true, "notes": ["At charge +2, relaxing in HSE06 led to another structure, with a move of 0.7 Å, so that has no value.", "At charge +2, the film doesn't go back once the defect is undone, but in r²SCAN stays 0.11 eV over where it began.", "At charge 0, in r²SCAN, the highest filled level lies over the conduction edge or within 0.3 eV of it, so in a larger cell the band may take its electrons.", "At charge 0, r²SCAN's search found a way under 0.2 eV high on which it gives electrons to the conduction band.", "At charge 0, the first starts gave no form, so further ones moved metals or an O by 1 to 3 Å, and how fast this one arises is unknown.", "At charge 0, a start in which the vacancy went to another site lay 0.2 eV lower in the search.", "At charge 0, the film doesn't go back once the defect is undone, but in r²SCAN stays 0.10 eV over where it began."], "note_on_the_runs": "A run of rough relaxations has up to four, with the time of all and the steps of the longest.", "run_times": ["rough r²SCAN relaxations of a search, in our DFT code, 46 runs (144 to 145 atoms): 65 to 1,385 s each on 4 vCPUs (AMD EPYC, Intel Xeon).", "relaxations with a learned potential, and not DFT, 2 runs (144 atoms): 6 to 14 s each on one shared H100.", "r²SCAN relaxation and single point, in our DFT code, 5 runs (144 to 145 atoms): 109 to 394 s each on 8 vCPUs (AMD EPYC, Intel Xeon).", "single points in HSE06, DD-PBE0, HISS, with the search for lower states, in our DFT code, 3 runs (144 to 145 atoms): 40 to 66 s each on one H100.", "HSE06 relaxation and single point, in our DFT code, 3 runs (144 to 145 atoms): 23 to 31 s each on one H100.", "the molecule O₂ in each method, in our DFT code (2 atoms): 59 s on one H200.", "r²SCAN force constants by finite differences, in our DFT code (145 atoms): 142 s on 8 vCPUs (AMD EPYC).", "single points in r²SCAN, HSE06, DD-PBE0, HISS, with the search for lower states, in our DFT code (145 atoms): 125 s on one H100.", "single points in HSE06, with the search for lower states, in our DFT code (145 atoms): 32 s on one H100."]}